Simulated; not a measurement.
{"formula": "Hf5TiFe4", "space_group": "P4/mmm", "property": "Bader charges", "method": {"name": "r²SCAN, with Bader's analysis of the density", "program": "our DFT code", "known_error": "In our tests on over 100 crystals, our DFT code's and VASP's mean charges of an element differed by 0.01 e in the median, and by about 0.3 e at most, in perchlorates, where our DFT code's match a calculation with all the electrons."}, "notes": ["Sites are numbered by element in the order of the structure's list, and are given only where an element's atoms differ by 0.05 e or more.", "A Bader charge is not an oxidation state: in a salt it's usually smaller, and in an alloy it also counts how the atoms share the space.", "Our own script averages the atoms' charges, and gives any maximum of the density on a bond between two like atoms of a non-metal or metalloid to those atoms.", "Electrons between the atoms, as in an electride, count as an atom's unless the density has a maximum there.", "The values leave out spin–orbit coupling.", "The remaining notes are on the crystal's structure and ground state.", "r²SCAN puts the magnetic metals Cr, Fe and Co too low in energy beside many of their compounds, so one that has been made can seem unstable, most of all where that element is among its competing phases.", "r²SCAN can give a metal moments that are too large, or that the real one lacks, and can choose the wrong order."], "caution": "The crystal's structure or ground state is in some doubt; see the notes after the results.", "structure": {"cell": {"a": 3.149, "c": 16.453}, "sites": [["Hf", "1a", 0, 0, 0], ["Hf", "2g", 0, 0, 0.1896], ["Hf", "2g", 0, 0, 0.3791], ["Ti", "1d", 0.5, 0.5, 0.5], ["Fe", "2h", 0.5, 0.5, 0.0954], ["Fe", "2h", 0.5, 0.5, 0.2862]], "relaxed_in": "r²SCAN", "starting_structure": "a calculated one from the Alexandria database"}, "values": {"mean_charges_e": {"Hf": 1.02, "Ti": 0.21, "Fe": -1.33}, "charges_of_unlike_sites_e": {"Hf1": 1.29, "Hf2": 1.28, "Hf3": 0.63, "Fe1": -1.31, "Fe2": -1.36}, "mean_basin_volumes_Å3": {"Hf": 15.4, "Ti": 16.4, "Fe": 17.4}}, "ground_state": {"method": "r²SCAN", "program": "our DFT code", "energy_above_hull_meV_per_atom": 82, "magnetic_order": "antiferromagnetic"}, "notes_on_the_results": {"notes": ["The remaining notes are on the crystal's structure and ground state.", "In its magnetic order, a distortion strains the crystal by up to 0.5%, which is averaged out in the structure that is given."]}, "run_times": {"this_property": ["Our DFT code, r²SCAN single point with Bader charges (20 atoms, 256 k-points, spin-polarised): 2.0 min on 16 vCPUs (Intel Xeon)."]}}